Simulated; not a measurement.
{"formula": "CsEuAsS3", "space_group": "P2_1/c", "property": "infrared spectrum", "method": {"name": "r²SCAN+rVV10, from the harmonic vibrations at Γ and the Born charges, with those charges from Berry phases, and with the electronic permittivity in HSE06", "program": "dft", "known_error": "In our tests of r²SCAN on 200 measured infrared and Raman lines of 41 crystals, half of the frequencies were within 1.6% and nine in ten within 7%, soft ones worst, but no intensity was compared with a measurement; none of those tests was on a magnet."}, "notes": ["In our tests HSE06's electronic permittivity was 5% below the measured one in MnO, but 20 and 51% above it in two compounds of Eu.", "By symmetry, the optical modes are 18Ag + 18Bg, seen in Raman spectra alone; and 17Au + 16Bu, seen in infrared spectra alone.", "Only a few kinds of bond are examined in naming a mode's motion, so it may also stretch others.", "The lines are at their harmonic, transverse frequencies. Stability away from Γ wasn't calculated. Intensities are areas, averaged over directions and for a mole of the formula as it's written. A relative one has the largest as 100, and is null where symmetry forbids the line. Brackets give the direction of the field that is absorbed. Only the main shares of the kinetic energy are given.", "The remaining notes are on the crystal's structure and ground state.", "r²SCAN can make the volume of a compound of divalent Eu 5% too small.", "r²SCAN puts europium's filled 4f states too high, so the real gap may be much wider than r²SCAN's.", "r²SCAN+rVV10 can choose the wrong magnetic order, or give one to a crystal that really has none."], "caution": "The crystal's structure or ground state is in some doubt; see the notes after the results.", "structure": {"cell": {"a": 9.391, "b": 8.35, "c": 8.78, "beta": 104.39}, "sites": [["Cs", "4e", 0.0907, 0.0735, 0.2234], ["Eu", "4e", 0.4388, 0.7199, 0.464], ["As", "4e", 0.2868, 0.0481, 0.6508], ["S", "4e", 0.1819, 0.6893, 0.0771], ["S", "4e", 0.2657, 0.0805, 0.898], ["S", "4e", 0.4697, 0.0219, 0.2845]], "relaxed_in": "r²SCAN+rVV10", "starting_structure": "a measured one from the Crystallography Open Database"}, "values": {"infrared_active_lines": 33, "strongest_line_cm-1": 348, "its_intensity_km_per_mol": 205, "total_intensity_km_per_mol": 1160, "highest_polar_longitudinal_frequency_cm-1": 383, "lines": [{"frequency_cm-1": 34, "symmetry": "Bu (⊥ b)", "relative_intensity": 6, "raman_active": false, "kinetic_energy": "Eu 53%, Cs 22%, S 22%"}, {"frequency_cm-1": 34, "symmetry": "Bg", "relative_intensity": null, "raman_active": true, "kinetic_energy": "Eu 44%, S 28%"}, {"frequency_cm-1": 41, "symmetry": "Ag", "relative_intensity": null, "raman_active": true, "kinetic_energy": "Cs 41%, Eu 34%"}, {"frequency_cm-1": 44, "symmetry": "Au (∥ b)", "relative_intensity": 0, "raman_active": false, "kinetic_energy": "Cs 43%, Eu 34%, S 18%"}, {"frequency_cm-1": 47, "symmetry": "Au (∥ b)", "relative_intensity": 0, "raman_active": false, "kinetic_energy": "Cs 52%, Eu 26%"}, {"frequency_cm-1": 48, "symmetry": "Ag", "relative_intensity": null, "raman_active": true, "kinetic_energy": "Eu 53%, Cs 30%"}, {"frequency_cm-1": 49, "symmetry": "Bg", "relative_intensity": null, "raman_active": true, "kinetic_energy": "Cs 75%"}, {"frequency_cm-1": 54, "symmetry": "Ag", "relative_intensity": null, "raman_active": true, "kinetic_energy": "Cs 56%, Eu 32%"}, {"frequency_cm-1": 54, "symmetry": "Bg", "relative_intensity": null, "raman_active": true, "kinetic_energy": "Cs 47%, Eu 28%"}, {"frequency_cm-1": 55, "symmetry": "Bu (⊥ b)", "relative_intensity": 3, "raman_active": false, "kinetic_energy": "Cs 50%, Eu 35%"}, {"frequency_cm-1": 57, "symmetry": "Au (∥ b)", "relative_intensity": 2, "raman_active": false, "kinetic_energy": "Cs 74%"}, {"frequency_cm-1": 58, "symmetry": "Ag", "relative_intensity": null, "raman_active": true, "kinetic_energy": "Cs 58%, S 21%"}, {"frequency_cm-1": 61, "symmetry": "Au (∥ b)", "relative_intensity": 0, "raman_active": false, "kinetic_energy": "Cs 46%, Eu 42%"}, {"frequency_cm-1": 63, "symmetry": "Bg", "relative_intensity": null, "raman_active": true, "kinetic_energy": "Cs 58%, Eu 25%"}, {"frequency_cm-1": 64, "symmetry": "Bu (⊥ b)", "relative_intensity": 0, "raman_active": false, "kinetic_energy": "Cs 64%, Eu 16%"}, {"frequency_cm-1": 64, "symmetry": "Ag", "relative_intensity": null, "raman_active": true, "kinetic_energy": "Cs 67%, Eu 18%"}, {"frequency_cm-1": 70, "symmetry": "Bg", "relative_intensity": null, "raman_active": true, "kinetic_energy": "Eu 51%, Cs 35%"}, {"frequency_cm-1": 73, "symmetry": "Bu (⊥ b)", "relative_intensity": 27, "raman_active": false, "kinetic_energy": "S 58%, Cs 28%"}, {"frequency_cm-1": 77, "symmetry": "Au (∥ b)", "relative_intensity": 7, "raman_active": false, "kinetic_energy": "Eu 43%, As 26%, S 24%"}, {"frequency_cm-1": 81, "symmetry": "Ag", "relative_intensity": null, "raman_active": true, "kinetic_energy": "Eu 65%"}, {"frequency_cm-1": 81, "symmetry": "Au (∥ b)", "relative_intensity": 4, "raman_active": false, "kinetic_energy": "As 34%, Cs 29%, S 22%"}, {"frequency_cm-1": 81, "symmetry": "Bg", "relative_intensity": null, "raman_active": true, "kinetic_energy": "Cs 44%, As 30%, S 18%"}, {"frequency_cm-1": 82, "symmetry": "Ag", "relative_intensity": null, "raman_active": true, "kinetic_energy": "S 37%, Cs 24%, As 22%"}, {"frequency_cm-1": 83, "symmetry": "Bu (⊥ b)", "relative_intensity": 12, "raman_active": false, "kinetic_energy": "Cs 65%, Eu 29%"}, {"frequency_cm-1": 88, "symmetry": "Bg", "relative_intensity": null, "raman_active": true, "kinetic_energy": "S 31%, As 31%, Cs 20%"}, {"frequency_cm-1": 91, "symmetry": "Bu (⊥ b)", "relative_intensity": 10, "raman_active": false, "kinetic_energy": "As 49%, Eu 26%, S 22%"}, {"frequency_cm-1": 92, "symmetry": "Ag", "relative_intensity": null, "raman_active": true, "kinetic_energy": "As 37%, S 34%, Eu 24%"}, {"frequency_cm-1": 93, "symmetry": "Au (∥ b)", "relative_intensity": 6, "raman_active": false, "kinetic_energy": "S 49%, As 26%, Eu 18%", "motion": "shifts AsS₃ groups"}, {"frequency_cm-1": 99, "symmetry": "Au (∥ b)", "relative_intensity": 4, "raman_active": false, "kinetic_energy": "S 33%, Eu 32%, As 25%"}, {"frequency_cm-1": 101, "symmetry": "Ag", "relative_intensity": null, "raman_active": true, "kinetic_energy": "S 43%, As 37%, Eu 15%", "motion": "shifts AsS₃ groups"}, {"frequency_cm-1": 101, "symmetry": "Bg", "relative_intensity": null, "raman_active": true, "kinetic_energy": "S 35%, As 33%, Eu 27%", "motion": "shifts AsS₃ groups"}, {"frequency_cm-1": 102, "symmetry": "Bu (⊥ b)", "relative_intensity": 4, "raman_active": false, "kinetic_energy": "As 40%, Eu 33%, S 23%"}, {"frequency_cm-1": 109, "symmetry": "Bg", "relative_intensity": null, "raman_active": true, "kinetic_energy": "Eu 58%, S 34%"}, {"frequency_cm-1": 129, "symmetry": "Bu (⊥ b)", "relative_intensity": 5, "raman_active": false, "kinetic_energy": "As 45%, S 43%"}, {"frequency_cm-1": 130, "symmetry": "Ag", "relative_intensity": null, "raman_active": true, "kinetic_energy": "S 50%, As 32%, Eu 16%", "motion": "stretches Eu–S"}, {"frequency_cm-1": 132, "symmetry": "Au (∥ b)", "relative_intensity": 30, "raman_active": false, "kinetic_energy": "S 51%, Eu 26%, As 22%", "motion": "stretches Eu–S"}, {"frequency_cm-1": 133, "symmetry": "Bg", "relative_intensity": null, "raman_active": true, "kinetic_energy": "S 42%, As 39%, Eu 19%", "motion": "stretches Eu–S"}, {"frequency_cm-1": 151, "symmetry": "Bu (⊥ b)", "relative_intensity": 3, "raman_active": false, "kinetic_energy": "S 92%", "motion": "turns AsS₃ groups"}, {"frequency_cm-1": 153, "symmetry": "Au (∥ b)", "relative_intensity": 7, "raman_active": false, "kinetic_energy": "S 81%", "motion": "turns AsS₃ groups"}, {"frequency_cm-1": 153, "symmetry": "Bg", "relative_intensity": null, "raman_active": true, "kinetic_energy": "S 95%", "motion": "turns AsS₃ groups"}, {"frequency_cm-1": 162, "symmetry": "Ag", "relative_intensity": null, "raman_active": true, "kinetic_energy": "S 74%", "motion": "turns AsS₃ groups"}, {"frequency_cm-1": 167, "symmetry": "Au (∥ b)", "relative_intensity": 6, "raman_active": false, "kinetic_energy": "S 95%", "motion": "turns AsS₃ groups"}, {"frequency_cm-1": 174, "symmetry": "Bu (⊥ b)", "relative_intensity": 32, "raman_active": false, "kinetic_energy": "S 86%", "motion": "turns AsS₃ groups"}, {"frequency_cm-1": 174, "symmetry": "Bg", "relative_intensity": null, "raman_active": true, "kinetic_energy": "S 86%", "motion": "turns AsS₃ groups"}, {"frequency_cm-1": 180, "symmetry": "Ag", "relative_intensity": null, "raman_active": true, "kinetic_energy": "S 97%", "motion": "turns AsS₃ groups"}, {"frequency_cm-1": 199, "symmetry": "Au (∥ b)", "relative_intensity": 21, "raman_active": false, "kinetic_energy": "S 86%", "motion": "bends AsS₃ groups"}, {"frequency_cm-1": 202, "symmetry": "Ag", "relative_intensity": null, "raman_active": true, "kinetic_energy": "S 87%", "motion": "bends AsS₃ groups"}, {"frequency_cm-1": 207, "symmetry": "Ag", "relative_intensity": null, "raman_active": true, "kinetic_energy": "S 94%", "motion": "bends AsS₃ groups"}, {"frequency_cm-1": 207, "symmetry": "Bu (⊥ b)", "relative_intensity": 23, "raman_active": false, "kinetic_energy": "S 91%", "motion": "bends AsS₃ groups"}, {"frequency_cm-1": 212, "symmetry": "Bg", "relative_intensity": null, "raman_active": true, "kinetic_energy": "S 89%", "motion": "bends AsS₃ groups"}, {"frequency_cm-1": 213, "symmetry": "Bu (⊥ b)", "relative_intensity": 20, "raman_active": false, "kinetic_energy": "S 90%", "motion": "bends AsS₃ groups"}, {"frequency_cm-1": 216, "symmetry": "Bg", "relative_intensity": null, "raman_active": true, "kinetic_energy": "S 92%", "motion": "bends AsS₃ groups"}, {"frequency_cm-1": 217, "symmetry": "Au (∥ b)", "relative_intensity": 3, "raman_active": false, "kinetic_energy": "S 93%", "motion": "bends AsS₃ groups"}, {"frequency_cm-1": 223, "symmetry": "Au (∥ b)", "relative_intensity": 20, "raman_active": false, "kinetic_energy": "S 82%, As 15%", "motion": "bends AsS₃ groups"}, {"frequency_cm-1": 233, "symmetry": "Bu (⊥ b)", "relative_intensity": 15, "raman_active": false, "kinetic_energy": "S 88%", "motion": "bends AsS₃ groups"}, {"frequency_cm-1": 240, "symmetry": "Ag", "relative_intensity": null, "raman_active": true, "kinetic_energy": "S 91%", "motion": "bends AsS₃ groups"}, {"frequency_cm-1": 246, "symmetry": "Bg", "relative_intensity": null, "raman_active": true, "kinetic_energy": "S 93%", "motion": "bends AsS₃ groups"}, {"frequency_cm-1": 316, "symmetry": "Bg", "relative_intensity": null, "raman_active": true, "kinetic_energy": "S 70%, As 30%", "motion": "stretches As–S antisymmetrically"}, {"frequency_cm-1": 316, "symmetry": "Ag", "relative_intensity": null, "raman_active": true, "kinetic_energy": "S 69%, As 30%", "motion": "stretches As–S antisymmetrically"}, {"frequency_cm-1": 322, "symmetry": "Au (∥ b)", "relative_intensity": 4, "raman_active": false, "kinetic_energy": "S 71%, As 28%", "motion": "stretches As–S antisymmetrically"}, {"frequency_cm-1": 331, "symmetry": "Bu (⊥ b)", "relative_intensity": 79, "raman_active": false, "kinetic_energy": "S 72%, As 28%", "motion": "stretches As–S antisymmetrically"}, {"frequency_cm-1": 343, "symmetry": "Ag", "relative_intensity": null, "raman_active": true, "kinetic_energy": "S 69%, As 30%", "motion": "stretches As–S antisymmetrically"}, {"frequency_cm-1": 348, "symmetry": "Bu (⊥ b)", "relative_intensity": 100, "raman_active": false, "kinetic_energy": "S 70%, As 30%", "motion": "stretches As–S antisymmetrically"}, {"frequency_cm-1": 351, "symmetry": "Au (∥ b)", "relative_intensity": 74, "raman_active": false, "kinetic_energy": "S 70%, As 30%", "motion": "stretches As–S antisymmetrically"}, {"frequency_cm-1": 355, "symmetry": "Bg", "relative_intensity": null, "raman_active": true, "kinetic_energy": "S 70%, As 29%", "motion": "stretches As–S antisymmetrically"}, {"frequency_cm-1": 373, "symmetry": "Bu (⊥ b)", "relative_intensity": 21, "raman_active": false, "kinetic_energy": "S 78%, As 22%", "motion": "stretches As–S symmetrically"}, {"frequency_cm-1": 376, "symmetry": "Au (∥ b)", "relative_intensity": 17, "raman_active": false, "kinetic_energy": "S 78%, As 22%", "motion": "stretches As–S symmetrically"}, {"frequency_cm-1": 376, "symmetry": "Bg", "relative_intensity": null, "raman_active": true, "kinetic_energy": "S 80%, As 20%", "motion": "stretches As–S symmetrically"}, {"frequency_cm-1": 376, "symmetry": "Ag", "relative_intensity": null, "raman_active": true, "kinetic_energy": "S 79%, As 21%", "motion": "stretches As–S symmetrically"}]}, "ground_state": {"method": "r²SCAN+rVV10", "program": "dft", "energy_above_hull_meV_per_atom": 12, "magnetic_order": "ferromagnetic", "kind_of_order_is_decided_in_this_method": false}, "notes_on_the_results": {"notes": ["The Born charges, as means over directions and each element's atoms, are 1.51 for Cs, 2.13 for Eu, 1.52 for As and −1.72 for S. A line's dipole needn't follow from the mean Born charges, since their principal values run from 1.22 to 1.92 for Cs, from 1.28 to 2.83 for Eu, from 0.50 to 2.41 for As and from −2.85 to −1.16 for S.", "The remaining notes are on the crystal's structure and ground state.", "The magnetic order is undecided, since the lowest states are too close to rank with confidence."]}, "run_times": {"this_property": ["r²SCAN+rVV10 finite-difference Γ-point phonons with their ground state (24 atoms, 60 k-points, spin-polarised): 50 min on 16 vCPUs (Intel Xeon).", "r²SCAN+rVV10 single point with Berry-phase polarisation, 37 runs (24 atoms, 100 k-points, spin-polarised): 55 s to 4.3 min each on 16 vCPUs (Intel Xeon), summing to 1.8 h.", "HSE06 single point (24 atoms, 18 k-points, spin-polarised): 2.3 min on 16 vCPUs (Intel Xeon).", "HSE06 DFPT permittivity and Born charges with their ground state (24 atoms, 18 k-points, further k-points of its own for the field's response, spin-polarised): 30 min on 32 vCPUs (Intel Xeon).", "Together these used 58 vCPU-hours."]}}